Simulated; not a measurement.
{"formula": "LaIrZn3", "space_group": "Cmcm", "property": "orbital make-up of the electronic states", "method": {"name": "r²SCAN, with Löwdin's projections of the states", "program": "our DFT code", "known_error": "In our tests on 61 crystals, our DFT code and VASP agreed within 0.05 eV on a centre and 1 point on a share nine times in ten, but another choice of orbitals often changes a share by 10 to 60% of itself, and typically moves a centre by 0.1 eV, or by 0.3 for an early metal's d and 0.7 for a metal's p."}, "notes": ["Our DFT code projects the states on free atoms' orbitals, made orthogonal by Löwdin's method, and our own script averages over energy, so counts and shares are approximate.", "A shell's centre is the mean energy of the middle 80% of its filled states, over all its element's atoms, and its marks are the means around their 10% and 90% points. Its count includes its share of the bonds, so a formally empty shell has one too.", "In our tests against measurement (in arXiv:1505.05245 and arXiv:2007.11150), r²SCAN put the d states of Zn and Cd 1.6 to 3.2 eV too high.", "Energies are from the Fermi level, and states are counted down to −12 eV, or −17 for La 5d and Zn 3d. A shell may have gaps between its marks, so its centre is a mean and needn't be a level. Weight in a distant band can pull a mark far out, and the centre too.", "Densities of states are of both spins, and are converged to about 5%, except beside narrow peaks and in dips. Those at the Fermi level are averaged over about 0.1 eV, so beside a steep edge they take in its tail.", "The d shell of La is wide enough to take in part of the neighbours' states, so its weight in the filled states and at the Fermi level can be too high.", "The f shell of La is empty in the free atom, so its count is mixed in from other states, and its weight in the filled states and at the Fermi level depends much on the projection.", "These states are calculated without spin–orbit coupling, which would split Ir 5d."], "caution": "Some of these results are doubtful; see the notes after them.", "structure": {"cell": {"a": 6.165, "b": 11.087, "c": 5.561}, "sites": [["La", "4c", 0, 0.242, 0.25], ["Ir", "4c", 0, 0.8604, 0.25], ["Zn", "4c", 0, 0.6332, 0.25], ["Zn", "8e", 0.2456, 0, 0]], "relaxed_in": "r²SCAN", "starting_structure": "a calculated one from the Alexandria database"}, "values": {"filled_shells": {"La 5d": {"electrons_per_atom": 2.5, "centre_eV": -2.55, "lower_mark_eV": -6.1, "upper_mark_eV": -0.4}, "La 4f": {"electrons_per_atom": 0.2, "centre_eV": -1.71, "lower_mark_eV": -4.3, "upper_mark_eV": -0.3}, "Ir 5d": {"electrons_per_atom": 8.4, "centre_eV": -2.35, "lower_mark_eV": -4.2, "upper_mark_eV": -1.2}, "Zn 3d": {"electrons_per_atom": 10.0, "centre_eV": -7.43, "lower_mark_eV": -7.9, "upper_mark_eV": -7.0}}, "states_at_the_fermi_level_per_eV_per_atom": 0.47, "mean_states_per_eV_per_atom_in_ranges_from_the_fermi_level": {"−1.5 to 0 eV": 0.5, "−0.3 to 0 eV": 0.46, "0 to 0.3 eV": 0.49, "0 to 1.5 eV": 0.52}, "shares_at_the_fermi_level_percent": {"La 5d": 32, "Ir 5d": 16, "La 4f": 4, "Zn 3d": 1, "the rest": 47}, "states_at_the_fermi_level_per_eV_per_atom_of_its_element": {"La 5d": 0.75, "La 4f": 0.1, "Ir 5d": 0.36, "Zn 3d": 0.009}}, "ground_state": {"method": "r²SCAN", "program": "our DFT code", "energy_above_hull_meV_per_atom": 52, "magnetic_order": "none"}, "notes_on_the_results": {"notes": ["Within 1.5 eV of the Fermi level the density of states, per eV and atom and averaged over about 0.1 eV, is highest (0.66) at +0.60 eV. Within 1.5 eV of the Fermi level it is lowest (0.41) at −0.90 eV.", "The rest of the states lies in shells that aren't named, such as most elements' outer s, or in no orbital, as between the atoms. At the Fermi level it is so large that the named shells are a poor description. Most metals' empty p shells aren't projected on, so their neighbours' counts and shares take in part of that weight."]}, "run_times": {"this_property": ["Our DFT code, r²SCAN single point with density of states (10 atoms, 7×7×7 k-mesh, 12×12×12 k-mesh for the density of states): 32 s on 16 vCPUs (AMD EPYC)."]}}